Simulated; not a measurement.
{"title": "Diffusion of Re through Ta₂N, as an interstitial", "series": ["Guests in Ta₂N, between the sites", "Re in conducting nitrides, between the sites"], "method": "Plane-wave PAW DFT in our DFT code, in a neutral periodic cell of the ideal crystal, of fixed size, at 0 K, with no zero-point energy or spin–orbit coupling. The learned potential PET-OMat-S 1.0 proposed starting structures, and gives none of the values. r²SCAN relaxed them with quicker settings: a 2×2×2 k-mesh, a smearing of 0.2 eV, coarser grids, larger cores for a host's late metals, and plane waves that fade out around 390 eV. r²SCAN's energies are single points at those structures, on a 6×6×6 mesh (interpolated from a coarser one) with that cutoff at 510 eV and a search for lower electronic and magnetic states, and are extrapolated from a smearing of 0.1 eV to none. PBEsol, RPBE and optB86b-vdW gave single points on the coarse mesh, with spin only where r²SCAN has moments and with those structures stretched to each one's own lattice, and take r²SCAN's correction for the mesh. As a second code, VASP repeated r²SCAN's single points on the coarse mesh, at 600 eV and with its own PAW datasets, and takes the same correction. It's left out where its run seems to have lost the guest's moment, or didn't converge. Tantalum has 13 valence electrons.", "search": "The potential found 27 forms and tried 85 paths between them. r²SCAN then made 39 relaxations, screened the saddles that could matter by single points, and made 23 climbing-image elastic bands, from bent starts. No saddle's vibrations were calculated. The search lets the guest push out a host atom that stays near, but adds no other defect to the ideal crystal. This is diffusion through the perfect lattice, while in a real film grain boundaries are often much faster.", "definitions": "The migration barrier is the highest saddle of the lowest path found on which the guest can travel without end, over the defect's lowest form. The highest saddle over the guest's own element is the solution energy plus the barrier. The guest comes from hexagonal close-packed Re. A relaxation volume is by how much the defect would swell the crystal at a fixed shape (which the bulk modulus also assumes), and directions are on the conventional cell's three axes.", "known_errors": "Interstitials' barriers in compounds haven't been checked against measurements. In tests, a final mesh 1.6 times as dense moved 9 barriers by 0.01 eV on average (0.4% of their size, and 0.03 eV at most), and 21 vacancies' formation energies by 0.03 eV on average (1.4% of their size, and 0.13 eV at most). Cells of twice the size moved 14 barriers by 0.09 eV on average (3.0% of their size, and 0.39 eV at most), and 12 vacancies' formation energies by 0.07 eV on average (2.3% of their size, and 0.29 eV at most). VASP in our DFT code's place moved 7 barriers by 0.01 eV on average (0.3% of their size, and 0.02 eV at most), and 4 vacancies' formation energies by 0.01 eV on average (0.3% of their size, and 0.02 eV at most). The search can miss a lower path or form. Of 53 routes that a test searched again, twice as hard and with other potentials, 4 ended with a saddle or a resting form over 0.1 eV lower, and 2 with one that much higher, by up to 23% of the barrier. ", "host": {"name": "Ta₂N", "structure": "ε-Fe₂N type, a hexagonal metal with half its octahedral holes filled", "space_group": "P-31m (162)", "r²SCAN lattice constants, Å": [5.29, 5.29, 4.931], "r²SCAN bulk modulus, GPa": 298, "supercell": "108 sites, at least 11.67 Å from their images", "formation energy, eV per atom": {"r²SCAN": -1.03, "PBEsol": -1.06, "RPBE": -0.78, "optB86b-vdW": -1.03, "r²SCAN in VASP": -1.03}, "r²SCAN mean Bader charges, e": {"Ta": 0.93, "N": -1.86}, "r²SCAN chemical potentials, in eV from the pure elements'": {"Ta-rich": {"Ta": 0.0, "N": -3.09}, "N-rich": {"Ta": -1.54, "N": 0.0}}}, "values": {"migration barrier, eV": {"r²SCAN": 2.55, "PBEsol": 2.31, "RPBE": 2.31, "optB86b-vdW": 2.27}, "solution energy, eV": {"r²SCAN": 6.83, "PBEsol": 6.99, "RPBE": 6.68, "optB86b-vdW": 6.72}, "highest saddle over the guest's own element, eV": {"r²SCAN": 9.38, "PBEsol": 9.31, "RPBE": 8.99, "optB86b-vdW": 8.99, "r²SCAN in VASP": 9.38}, "directions": "That barrier is for travel within the (0 0 1) plane or any equivalent.", "migration barrier in all three dimensions, eV": {"r²SCAN": 2.79, "PBEsol": 2.68, "RPBE": 2.56, "optB86b-vdW": 2.66}, "agreement": "r²SCAN, PBEsol, RPBE and optB86b-vdW put the migration barrier from 2.27 to 2.55 eV, a spread of 11% of r²SCAN's value."}, "rates": {"about": "Each is log₁₀ of a rate in s⁻¹, as ν exp(−E/kT) with that functional's energy. ν is 2.4 THz, the frequency in a sine-shaped well of the limiting hop's r²SCAN height, length and mass. That leaves out the entropy and the number of equivalent hops, which can add two or more decades, and an error of 0.1 eV is 0.75 decades at 400 °C.", "one interstitial's passages over the highest saddle": {"100 °C": {"r²SCAN": -22.1, "PBEsol": -18.9, "RPBE": -18.8, "optB86b-vdW": -18.3}, "400 °C": {"r²SCAN": -6.7, "PBEsol": -4.9, "RPBE": -4.9, "optB86b-vdW": -4.6}, "800 °C": {"r²SCAN": 0.4, "PBEsol": 1.5, "RPBE": 1.6, "optB86b-vdW": 1.7}}}, "the lowest form, in r²SCAN": {"form": "The guest lies off the sites, 1.18 Å from the nearest. Empty or shared sites: N (1.2 Å from the guest), Ta (1.5 Å from the guest). An atom of Ta (2.3 Å from the guest) lies off the sites, 2.07 Å from an atom of N. An atom of N (3.5 Å from the guest) lies off the sites, 2.14 Å from an atom of Ta.", "guest's nearest atoms' distances, Å": {"Ta": [2.28, 2.32, 2.43, 2.79, 2.84, 2.91]}, "guest's Bader charge, e": -1.55, "guest's Bader volume, Å³": 20.3, "guest's moment, μB": 0.0, "relaxation volume, Å³": 21.1, "atoms around the guest (x y z from it, Å)": "Ta -0.73 2.13 -0.35; Ta -0.73 -2.20 0.07; Ta 2.37 -0.44 -0.27; Ta -1.56 -0.19 2.31; Ta 1.04 1.38 2.26; Ta -1.52 -0.13 -2.47; Ta 1.11 -1.67 2.28; Ta 1.09 1.36 -2.50; Ta 1.07 -1.67 -2.49; N -2.49 1.46 -1.35; Ta -3.25 -0.14 -0.10; N -2.51 -1.76 1.17; N 0.24 3.09 1.22; N 2.88 1.37 -1.31"}, "the highest saddle, in r²SCAN": {"on a hop in which": "the guest moves 2.0 Å", "guest's nearest atoms' distances, Å": {"Ta": [2.24, 2.29, 2.53, 2.58, 2.81, 2.86, 2.89], "N": [2.56, 2.7, 2.9]}, "guest's Bader charge, e": -1.11, "guest's Bader volume, Å³": 17.8, "guest's moment, μB": 0.0, "relaxation volume, Å³": 19.7, "atoms around the guest (x y z from it, Å)": "Ta -0.25 -1.54 -1.60; Ta 1.05 0.92 1.82; Ta 0.00 2.33 -0.98; N -0.92 0.61 -2.31; Ta -1.83 -0.95 1.56; N -0.99 -2.51 0.23; Ta 2.55 0.68 -0.97; Ta 0.80 -2.34 1.42; Ta -2.62 0.61 -1.05; N 1.79 2.27 0.27; N -0.92 0.66 2.82; N 1.72 -0.96 -2.35; Ta -1.74 2.11 1.47; N 1.74 -0.87 2.76"}, "path": {"about": "Energies here are r²SCAN's with the quicker settings, over form A, which is the lowest with the final ones. These hops can be repeated without end, and each round advances the guest by 2.65 Å along [1 1 0] on average.", "forms": {"A": {"energy, eV": 0.0, "form": "The guest lies off the sites, 1.18 Å from the nearest. Empty or shared sites: N (1.2 Å from the guest), Ta (1.5 Å from the guest). An atom of Ta (2.3 Å from the guest) lies off the sites, 2.07 Å from an atom of N. An atom of N (3.5 Å from the guest) lies off the sites, 2.14 Å from an atom of Ta."}, "B": {"energy, eV": 1.67, "form": "The guest lies off the sites, 1.4 Å from the nearest. Empty or shared site: Ta (1.4 Å from the guest). An atom of Ta (2.3 Å from the guest) lies off the sites, 2.05 Å from an atom of N."}, "C": {"energy, eV": 1.98, "form": "The guest lies off the sites, 1.98 Å from the nearest."}}, "hops": [{"from": "B", "to": "C", "in which": "the guest moves 0.65 Å", "top, eV": 1.98}, {"from": "C", "to": "B", "in which": "the guest moves 0.65 Å", "top, eV": 1.98}, {"from": "B", "to": "B", "in which": "the guest moves 2.0 Å", "top, eV": 2.58}]}, "run_times": ["r²SCAN relaxation of the perfect supercell, in our DFT code (108 atoms): 62 s on 16 vCPUs (AMD EPYC).", "r²SCAN single points at the full cutoff, on the fine mesh with a search for lower electronic states, and on the coarse mesh, in our DFT code (108 atoms): 356 s on 32 vCPUs (AMD EPYC).", "single points in PBEsol, RPBE, optB86b-vdW, in our DFT code (108 atoms): 112 s on 8 vCPUs (AMD EPYC).", "relaxations of a reference crystal or molecule in each functional, in our DFT code, 8 runs (1 to 9 atoms): 5 to 60 s each on 8 vCPUs (AMD EPYC).", "a search for forms and paths with the learned potential PET-OMat-S 1.0, which only proposes structures (109 atoms): 1,454 s on 8 vCPUs (AMD EPYC).", "a stretch of the search for the lowest path, which is many r²SCAN relaxations and elastic bands, in our DFT code (109 atoms): 601 s on one H100.", "r²SCAN single points at the full cutoff, on the fine mesh with a search for lower electronic states, and on the coarse mesh, in our DFT code, 4 runs (109 atoms): 33 to 44 s each on one H100.", "single points in PBEsol, RPBE, optB86b-vdW, in our DFT code (109 atoms): 34 s on one H100."]}